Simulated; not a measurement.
{"formula": "V2Ni6Ir", "space_group": "C2/m", "property": "optical response and colour of a metal", "method": {"name": "r²SCAN", "program": "dft", "known_error": "In our tests on 21 metals, its reflectance near 633 nm missed the measured one by 4 percentage points in the median, but by 19 to 28 in copper, TiN and AuAl₂, and in an earlier test by 38 in VN."}, "notes": ["The spectrum is that of independent particles, without local fields or spin–orbit coupling. The free electrons' damping isn't calculated, but taken as 0.1 eV. The transitions between bands are smeared by 0.1 eV, and their lifetimes, which would smooth peaks and dips, are left out.", "A reflectance is a flat surface's at normal incidence, and the colour is that of its mirror reflection in daylight. They and ε are means over polarisations. The film is free-standing and has that mean ε, and the sunlight is AM1.5G. The sphere is far smaller than the wavelength, and a value for a range is a mean over photon energy.", "The lowest plasmon is taken as the first energy at which ε₁ rises through zero with an ε₂ under 2, or under 5 if that zero is sharp."], "structure": {"cell": {"a": 8.101, "b": 3.534, "c": 7.582, "beta": 110.23}, "sites": [["V", "4i", 0.3279, 0, 0.7664], ["Ni", "4i", 0.0005, 0, 0.6638], ["Ni", "4i", 0.3327, 0, 0.1122], ["Ni", "4i", 0.3344, 0, 0.4469], ["Ir", "2a", 0, 0, 0]], "relaxed_in": "r²SCAN", "starting_structure": "a calculated one from the Alexandria database"}, "values": {"unscreened_plasma_energy_of_free_electrons_eV": 2.98, "least_unscreened_plasma_energy_over_polarisations_eV": 2.74, "polarisation_of_plasmon_and_onset": "in the direction in which the crystal conducts best", "lowest_plasmon_eV": null, "interband_onset_eV": null, "reflectance_percent": {"450 nm": 69, "550 nm": 69, "633 nm": 68, "650 nm": 68}, "permittivity_at_633_nm": {"ε1": -5.8, "ε2": 45}, "interband_ε2": {"0.5 eV": 90, "0.75 eV": 73, "1 eV": 55, "1.25 eV": 54, "1.5 eV": 58, "2 eV": 44, "3 eV": 20, "5 eV": 6.2}, "plasmonic_quality_−ε1/ε2_at_633_nm": 0.13, "colour_CIELAB": {"L*": 86, "a*": -1, "b*": 0, "C*": 1}, "sunlight_absorbed_by_an_opaque_piece_percent": 32, "daylight_through_a_10_nm_film_percent": 9, "width_of_hyperbolic_range_eV": 0.0, "absorption_of_a_small_sphere_in_water_um2_per_um3": {"400 to 700 nm": 8.0, "700 to 1350 nm": 2.5}, "mean_interband_ε2_from_800_to_2500_nm": 64}, "ground_state": {"method": "r²SCAN", "program": "dft", "energy_above_hull_meV_per_atom": 35, "magnetic_order": "none"}, "notes_on_the_results": {"notes": ["The free electrons' plasma energy is 2.98 eV (3.3 at 7° from c, 2.8 nearly perpendicular to the bc plane and 2.7 along b). The plasmon is given for light polarised in the direction in which the crystal conducts best. That polarisation's ε₁ first rises through zero at 0.54 eV, but with an ε₂ of 78 that is too damped to count as a plasmon. That polarisation has no plasmon up to 24 eV.", "For light polarised in the direction in which the crystal conducts best, the ε₂ of the transitions between bands is already over 1 at 0.3 eV, the lowest energy that is looked at, so no onset is given.", "At 633 nm, depending on the polarisation, the reflectance runs from 67 to 69%, a contrast of 2 points.", "The absorption of a small sphere of it in water has no strong, clear peak between 0.5 and 5 eV, but rises to 78 μm² per μm³ by 5 eV. The sphere's plasmon needs ε₁ near −3.5 and a small ε₂.", "From 0.3 eV, the lowest energy that is looked at, to 0.75 eV, ε₁ is negative for one polarisation and positive for another, and that is the widest of several such stretches. But to count as hyperbolic it has to be larger in size than ε₂ in both, and no such range is 0.05 eV wide. Within that stretch it comes nearest at 0.51 eV, where ε is −24 + 91i at 27° from a and 23 + 86i at 48° from c."]}, "run_times": {"this_property": ["r²SCAN single point with independent-particle optics (9 atoms, 675 k-points, 156 bands, k·p interpolation between the k-points): 5.6 min on 4 vCPUs (AMD EPYC)."]}}